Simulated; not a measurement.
{"series": "Rh(PF3)* → Rh* + PF3* on Rh(111)", "what_changes": "the layer that covers the face", "about": "These values are gathered from the members' own records, and the series may have further members that aren't given here. A pair of members is compared in the methods that have both. The methods disagree on it if two put it in opposite orders, each by more than any stated margin, and it's otherwise too close to tell if one is within that margin. Signs are counted likewise. A percentage is null where the mean size is within the margin. Agreement between methods doesn't show that they're right.", "quantities": [{"quantity": "the top above the reactants, in eV", "methods_and_checks": ["Plane-wave PAW DFT. rev-vdW-DF2 made the structures and vibrations, from starts that learned potentials proposed, and r²SCAN+rVV10, optB88-vdW and RPBE are single points on those structures. optB88-vdW is close kin to rev-vdW-DF2, so their agreement shows little. RPBE has no dispersion, so it binds large fragments too weakly, to the slab and to each other. A star marks what is adsorbed. Energies are electronic, with no zero-point energy unless they say so. PET-MAD ran with D3 dispersion. A covered cell keeps its whole layer, and no barrier to getting through that is counted. Against 15 barriers of small molecules on Ru, Rh, Ir and NiAl, derived from measurements (three are those of functionals that match molecular beams, one of them RPBE), the mean absolute error was 0.41 eV (46% of the mean size) in rev-vdW-DF2, 0.50 (55%) in r²SCAN+rVV10, 0.35 (39%) in optB88-vdW and 0.16 (18%) in RPBE. On average rev-vdW-DF2 put the 7 from the gas 0.56 eV (77%) too low, the 5 splittings on the surface 0.29 eV (31%) too low and the 3 recombinations 0.28 eV (22%) too high. In rev-vdW-DF2, 29 differences between them of over 0.2 eV (0.87 on average) were 58% off, and 86% had the right sign. So rev-vdW-DF2 missed our pass mark (0.2 eV and 25%, with differences under 50% off and 85% right in sign). RPBE met it. Trends between faces are barely tested. No measured case had a halogen, a precursor or a large ligand, or was on Mo or a silicide. That check is of clean faces. Among spectators only two values were checked, water's binding among O on Ru and CO's barrier to burning among O on Rh (with 0.44 of a layer, against the measured 0.5), and the mean absolute error was 0.18 eV (20% of the mean size) in rev-vdW-DF2, 0.33 (37%) in r²SCAN+rVV10, 0.18 (21%) in optB88-vdW and 0.27 (30%) in RPBE. These are too few for a pass."], "members": [{"member": "PF3*, 3 in the cell, or 3.0 a nm²", "note": "On the lowest proposed path DFT found no saddle, and its products relaxed straight back to the reactants. The path may rise further, so the barrier is a lower bound for it. Its own record lists doubts. ", "r²SCAN+rVV10": 0.27, "optB88-vdW": 0.42, "RPBE": 0.8}, {"member": "P*, 6 in the cell, or 6.0 a nm²", "note": "Its own record lists doubts.", "rev-vdW-DF2": 0.84, "r²SCAN+rVV10": 0.71, "optB88-vdW": 0.8, "RPBE": 1.35}]}]}